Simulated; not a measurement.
{"material": "amorphous SiO₂/largely crystalline HfO₂ with an oxide layer of 50% Al and 50% Mg, at 3.6×10¹⁴ cations/cm²", "family": "thinner and thicker dipole layers between amorphous silica and largely crystalline hafnia", "design": {"dopant": "Mg", "codopant": "Al", "share": 50, "cations": 4}, "added_cations_1e14_per_cm2": {"Al": 1.81, "Mg": 1.81}, "method": "Learned potentials made this structure. NEP89 quenched the two films, and PET-MAD relaxed them, and then, with every mass set to 25 u, melted the middle of the stack at 5000 K, held it at 3200 K for 4.5 ps, cooled it to 1400 K in 9 ps and then to 100 K, and relaxed it. r²SCAN at 500 eV (PAW, Γ point, dipole correction) then relaxed it for up to 12 steps, towards 0.12 eV/Å. Atoms tagged 0 stayed where the potentials put them, and those tagged 2 moved as one body. The undoped stacks' and crystalline oxides' values were calculated beforehand in the DFT code, with the same PAW files. A threshold shift is the vacuum step of a blank, which is the same stack with a layer of HfO₂, less this stack's. The blank's layer has as many cations as this one. What HSE06 adds to the blank is taken from a blank with eight. No cell was tested for whether bonds still join the silica to the hafnia.", "check_against_measurements": "At this dose the method failed its check. With La, Al and Y, mean shifts from the blank were 0.165 V off, where predicting no shift gives 0.166, though the three came out in the measured order. From the stack with no layer, which wasn't the check's zero, they were 0.05 V off. The measured values were interpolated or scaled from other doses, and the other elements and quantities are unchecked at this one. Measured with Al alone, in other stacks: +40 mV for each 10¹⁴/cm² (Suarez-Segovia et al., IEEE Electron Device Letters), and +0.12 V for 0.56 nm of its oxide (Zheng et al., IEEE Transactions on Electron Devices, 2022). Measured with Mg alone, in other stacks: −0.2 V (Ritzenthaler et al., ICICDT 2015) and −0.5 V (Sato et al., VLSI Symposium 2008), both at unknown doses.", "limits": "There is no silicon channel, gate metal or fixed charge, and the layer was put at the interface by hand. The potentials have no explicit long-range electrostatics. PET-MAD's energies favour large dipoles more than r²SCAN's do, so it probably exaggerates differences between layers. The slab's free faces can set its gap. The melt's height is fixed by an assumed volume for each oxide, which the added thickness mostly repeats.", "note": "This is one small glass. Its step scatters from glass to glass by 0.6 to 1.2 V, depending on the layer, so only the mean of many is a prediction. A state's shares are as the DFT code divides it among the atoms, and another division would give other shares.", "zero_of_the_shifts": "The blank only adds HfO₂ to HfO₂, which should shift nothing, yet its vacuum step lies 0.21 ± 0.05 V from that of the stack with no layer, for an unknown cause. So the zero of these shifts is unsure by about that much, and those from the blank were mostly more negative than the measured ones. This layer's mean shift is negative from the blank and positive from the stack with no layer, so the calculation doesn't show which way it moves a threshold.", "threshold_shift_of_all_cells_V": {"mean": -0.054, "standard_error": 0.075, "cells": 126, "mean_from_the_stack_with_no_layer": 0.156}, "r2SCAN": {"vacuum_step_hafnia_less_silica_eV": -3.086, "slab_gap_eV": 2.901, "highest_filled_state_shares": {"O": 0.96, "Si": 0.03, "Hf": 0.0, "Al": 0.01, "Mg": 0.0}, "lowest_empty_state_shares": {"O": 0.39, "Si": 0.0, "Hf": 0.61, "Al": 0.0, "Mg": 0.0}, "threshold_shift_V": 1.773, "largest_force_left_eV_per_angstrom": 0.118, "dopants": {"Al": {"effective_coordination_number": 3.94, "oxygen_bond_angstrom": 1.766, "share_of_its_oxygens_on_Si": 0.88, "share_of_its_oxygens_on_Hf": 0.25}, "Mg": {"effective_coordination_number": 4.29, "oxygen_bond_angstrom": 2.045, "share_of_its_oxygens_on_Si": 0.33, "share_of_its_oxygens_on_Hf": 0.78}}, "Si_O_Si_bridges": 44, "oxygens_on_one_Si": 9, "O_O_bonds": 0}, "structure_from_the_learned_potentials": {"cell_angstrom": [10.5, 10.5, 27.0], "elements": "O Si O Si O O O Si Si Si Si O O O O O O O Si O O O O O O O O Si Si O O O Si Si Si Si O O O O O Si O Si Si O O Si O O O Si Si Si O O Si O O O O O O O O O O Si Si O O Si O O O O Hf O Hf O Hf O O O O O O O Hf O O O O Hf O Hf Hf Hf Hf Hf O O O O O O O O Hf Hf O O O O O O O O Hf Hf O O Hf O Hf O O Hf O Hf O Hf O O Hf O Hf O Hf Hf O Hf O O O Al O O O O Al Mg Mg", "tags": "111000110111011110001100110111010010110011110001111000000001000001000001122112111111121221121221221122221211112111222112122222222112112122121122111111111", "positions_angstrom": [[8.57, 5.342, 12.142], [2.16, 2.034, 13.117], [6.477, 2.7, 9.428], [8.991, 2.382, 6.15], [5.299, 9.043, 7.05], [9.316, 6.219, 5.064], [1.679, 10.369, 9.997], [9.009, 1.799, 11.446], [4.609, 7.704, 7.632], [1.853, 4.448, 11.215], [6.203, 2.503, 11.006], [3.326, 1.764, 10.428], [9.418, 9.768, 7.412], [9.788, 3.201, 10.979], [6.934, 5.744, 9.482], [3.145, 5.2, 11.789], [4.286, 5.142, 9.422], [3.86, 3.095, 7.938], [1.38, 1.75, 6.509], [6.755, 5.609, 5.057], [5.28, 3.71, 11.524], [5.051, 7.746, 9.213], [10.026, 8.776, 5.063], [5.055, 3.831, 5.798], [5.396, 6.336, 11.447], [8.568, 1.248, 9.914], [8.08, 2.36, 7.504], [4.545, 5.055, 11.041], [9.686, 4.815, 11.057], [9.203, 8.251, 12.612], [10.437, 7.407, 7.262], [7.578, 2.626, 11.874], [5.292, 5.45, 5.73], [2.692, 6.386, 6.081], [2.667, 0.918, 9.235], [8.342, 5.941, 8.69], [7.242, 7.867, 11.046], [9.546, 5.398, 9.56], [0.071, 2.704, 6.423], [8.96, 0.892, 5.446], [1.962, 4.199, 9.591], [1.977, 9.976, 11.561], [0.6, 5.414, 11.53], [9.951, 8.976, 11.37], [9.948, 10.167, 5.914], [8.339, 5.241, 7.249], [8.464, 3.611, 5.231], [7.475, 1.592, 8.777], [9.4, 1.956, 13.203], [1.399, 0.677, 12.574], [10.281, 0.957, 16.159], [4.161, 2.634, 6.416], [5.199, 0.071, 7.564], [8.218, 5.172, 5.63], [0.951, 0.298, 5.911], [2.693, 2.35, 5.744], [10.4, 7.28, 5.631], [2.547, 5.174, 7.174], [3.906, 0.121, 8.543], [10.003, 8.692, 9.789], [8.208, 7.57, 8.531], [5.4, 6.366, 7.097], [3.919, 6.022, 5.047], [6.625, 0.3, 8.272], [1.715, 1.569, 8.073], [5.818, 0.999, 11.348], [4.995, 1.237, 6.438], [9.597, 8.398, 8.262], [3.162, 4.442, 8.502], [3.12, 7.67, 6.975], [1.366, 6.71, 5.23], [6.172, 7.038, 10.187], [7.318, 4.043, 14.984], [1.772, 9.745, 21.949], [1.773, 6.247, 21.953], [5.866, 8.003, 16.236], [4.066, 4.753, 17.795], [1.771, 2.745, 21.949], [6.743, 9.954, 16.205], [0.046, 6.159, 18.38], [6.344, 2.898, 16.342], [10.407, 4.492, 16.202], [3.215, 9.416, 17.029], [2.321, 4.098, 17.159], [7.456, 3.856, 17.638], [4.178, 4.498, 19.939], [0.133, 9.795, 18.278], [9.427, 4.503, 19.938], [2.923, 7.996, 21.524], [5.436, 9.812, 18.278], [3.105, 6.555, 17.341], [9.431, 7.995, 19.94], [0.983, 8.756, 11.845], [2.92, 0.996, 21.522], [6.698, 0.998, 20.136], [9.715, 0.068, 13.87], [0.337, 9.745, 20.419], [5.588, 6.247, 20.424], [4.477, 7.955, 17.746], [9.523, 7.906, 17.791], [9.424, 1.002, 19.937], [1.452, 4.498, 20.135], [9.464, 9.749, 21.887], [9.462, 2.75, 21.889], [8.325, 6.43, 16.989], [9.465, 6.247, 21.895], [10.238, 2.711, 18.204], [4.954, 2.744, 18.066], [1.305, 9.832, 16.465], [9.236, 4.592, 17.805], [6.702, 4.499, 20.133], [5.261, 0.967, 16.068], [0.806, 9.691, 14.634], [8.208, 9.454, 17.528], [4.174, 0.997, 19.939], [7.024, 6.247, 21.952], [4.214, 9.748, 21.897], [1.644, 3.162, 12.119], [4.09, 0.829, 17.71], [8.169, 0.998, 21.521], [3.728, 1.774, 13.176], [4.214, 6.245, 21.892], [8.174, 7.996, 21.523], [1.457, 7.997, 20.133], [2.92, 4.495, 21.523], [7.021, 2.749, 21.95], [6.704, 7.996, 20.135], [5.584, 2.748, 20.423], [7.023, 9.746, 21.95], [9.22, 0.848, 17.842], [2.22, 1.233, 17.184], [5.585, 9.746, 20.424], [0.551, 7.896, 16.564], [7.564, 1.332, 16.902], [0.335, 2.748, 20.42], [5.465, 6.238, 18.35], [8.172, 4.498, 21.523], [1.449, 0.996, 20.132], [1.047, 2.766, 16.37], [0.337, 6.248, 20.423], [5.167, 4.688, 16.132], [6.771, 6.027, 15.71], [4.179, 8.003, 19.942], [4.211, 2.747, 21.892], [7.973, 10.077, 14.719], [7.909, 7.061, 12.463], [9.477, 0.061, 11.766], [7.184, 6.746, 14.028], [3.522, 9.773, 11.835], [1.596, 2.433, 14.579], [4.182, 0.875, 11.74], [1.311, 5.984, 16.8], [8.281, 3.694, 13.353]]}, "structure_after_r2SCAN": {"cell_angstrom": [10.5, 10.5, 27.0], "elements": "O Si O Si O O O Si Si Si Si O O O O O O O Si O O O O O O O O Si Si O O O Si Si Si Si O O O O O Si O Si Si O O Si O O O Si Si Si O O Si O O O O O O O O O O Si Si O O Si O O O O Hf O Hf O Hf O O O O O O O Hf O O O O Hf O Hf Hf Hf Hf Hf O O O O O O O O Hf Hf O O O O O O O O Hf Hf O O Hf O Hf O O Hf O Hf O Hf O O Hf O Hf O Hf Hf O Hf O O O Al O O O O Al Mg Mg", "tags": "111000110111011110001100110111010010110011110001111000000001000001000001122112111111121221121221221122221211112111222112122222222112112122121122111111111", "positions_angstrom": [[8.581, 5.383, 12.2], [2.116, 2.021, 13.114], [6.352, 2.678, 9.388], [8.991, 2.382, 6.15], [5.299, 9.043, 7.05], [9.316, 6.219, 5.064], [1.706, 10.295, 9.956], [8.919, 1.844, 11.45], [4.609, 7.704, 7.632], [1.862, 4.518, 11.228], [6.126, 2.574, 10.98], [3.303, 1.724, 10.45], [9.418, 9.768, 7.412], [9.85, 3.192, 11.142], [6.934, 5.751, 9.485], [3.115, 5.38, 11.745], [4.275, 5.194, 9.393], [3.86, 3.095, 7.938], [1.38, 1.75, 6.509], [6.755, 5.609, 5.057], [5.147, 3.74, 11.499], [5.06, 7.762, 9.214], [10.026, 8.776, 5.063], [5.055, 3.831, 5.798], [5.421, 6.363, 11.435], [8.505, 1.339, 9.92], [8.08, 2.36, 7.504], [4.509, 5.132, 11.006], [9.674, 4.81, 11.106], [9.136, 8.359, 12.638], [10.437, 7.407, 7.262], [7.53, 2.831, 11.759], [5.292, 5.45, 5.73], [2.692, 6.386, 6.081], [2.662, 0.899, 9.225], [8.342, 5.941, 8.69], [7.265, 7.89, 11.034], [9.498, 5.336, 9.594], [0.071, 2.704, 6.423], [8.96, 0.892, 5.446], [1.982, 4.195, 9.623], [1.975, 9.967, 11.536], [0.582, 5.449, 11.536], [9.953, 9.007, 11.349], [9.948, 10.167, 5.914], [8.339, 5.241, 7.249], [8.464, 3.611, 5.231], [7.422, 1.623, 8.758], [9.088, 1.827, 13.228], [1.393, 0.724, 12.45], [9.85, 0.818, 16.038], [4.161, 2.634, 6.416], [5.199, 0.071, 7.564], [8.218, 5.172, 5.63], [0.951, 0.298, 5.911], [2.693, 2.35, 5.744], [10.4, 7.28, 5.631], [2.547, 5.174, 7.174], [3.906, 0.121, 8.543], [10.013, 8.644, 9.795], [8.208, 7.57, 8.531], [5.4, 6.366, 7.097], [3.919, 6.022, 5.047], [6.625, 0.3, 8.272], [1.715, 1.569, 8.073], [5.813, 1.085, 11.463], [4.995, 1.237, 6.438], [9.597, 8.398, 8.262], [3.162, 4.442, 8.502], [3.12, 7.67, 6.975], [1.366, 6.71, 5.23], [6.193, 7.061, 10.165], [7.012, 3.979, 14.975], [1.266, 9.608, 21.821], [1.267, 6.11, 21.826], [5.424, 7.854, 16.097], [3.627, 4.617, 17.65], [1.264, 2.608, 21.822], [6.299, 9.814, 16.021], [-0.413, 6.012, 18.242], [5.942, 2.768, 16.241], [9.947, 4.307, 16.045], [2.776, 9.285, 16.893], [1.864, 3.971, 17.064], [7.075, 3.512, 17.646], [3.671, 4.361, 19.812], [-0.352, 9.651, 18.16], [8.921, 4.366, 19.811], [2.417, 7.859, 21.397], [4.968, 9.665, 18.166], [2.659, 6.418, 17.178], [8.924, 7.858, 19.812], [0.969, 8.753, 11.849], [2.413, 0.859, 21.394], [6.192, 0.861, 20.008], [9.309, -0.115, 13.784], [-0.169, 9.608, 20.292], [5.082, 6.11, 20.296], [4.024, 7.815, 17.594], [9.049, 7.764, 17.661], [8.918, 0.865, 19.809], [0.946, 4.361, 20.007], [8.957, 9.612, 21.76], [8.955, 2.613, 21.762], [7.837, 6.244, 16.928], [8.959, 6.11, 21.768], [9.823, 2.561, 18.099], [4.515, 2.613, 17.947], [0.874, 9.696, 16.359], [8.784, 4.422, 17.66], [6.196, 4.362, 20.006], [4.827, 0.841, 15.964], [0.494, 9.665, 14.505], [7.742, 9.304, 17.371], [3.667, 0.86, 19.812], [6.518, 6.11, 21.825], [3.708, 9.611, 21.77], [1.752, 3.285, 12.22], [3.65, 0.689, 17.581], [7.663, 0.861, 21.394], [3.681, 1.732, 13.251], [3.708, 6.108, 21.765], [7.667, 7.859, 21.396], [0.951, 7.86, 20.006], [2.414, 4.358, 21.396], [6.515, 2.612, 21.823], [6.198, 7.859, 20.008], [5.078, 2.611, 20.296], [6.517, 9.609, 21.822], [8.762, 0.722, 17.696], [1.76, 1.082, 17.136], [5.079, 9.609, 20.297], [0.055, 7.775, 16.415], [7.167, 1.154, 16.644], [-0.172, 2.611, 20.293], [4.988, 6.11, 18.243], [7.665, 4.361, 21.395], [0.942, 0.86, 20.005], [0.644, 2.613, 16.258], [-0.17, 6.111, 20.296], [4.794, 4.562, 16.036], [6.375, 5.952, 15.549], [3.673, 7.866, 19.815], [3.705, 2.61, 21.764], [7.545, 9.856, 14.566], [7.879, 7.076, 12.46], [9.449, 0.077, 11.686], [7.07, 6.725, 13.986], [3.515, 9.763, 11.874], [1.426, 2.329, 14.554], [4.162, 0.878, 11.782], [0.858, 5.84, 16.64], [8.139, 3.712, 13.398]]}, "run_times": ["melt and quench of 2 cells with the learned potential PET-MAD, 64 runs (153 atoms): 1,910 to 5,342 s each on 4 vCPUs (AMD EPYC, Intel Xeon).", "r²SCAN relaxation, 128 runs (153 atoms): 105 to 599 s each on 16 vCPUs (AMD EPYC, Intel Xeon).", "HSE06 single point, 3 runs (153 atoms): 315 to 392 s each on 16 vCPUs (AMD EPYC)."]}